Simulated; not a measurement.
{"formula": "SrAl2O4", "space_group": "P2_1", "property": "the gap in a hybrid made for molecules, with unscreened exchange at long range", "method": {"name": "a long-range corrected hybrid, starting from the crystal as relaxed in r²SCAN", "program": "dft", "settings": {"hybrid": "LC-wPBE"}, "run_in": "LC-ωPBE", "as_run": ["The DFT code calculated the crystal as relaxed in r²SCAN, with no atom moved, in LC-ωPBE, which has no exact exchange at short range and 100% at long range, on PBE."], "in_general": "CAM-B3LYP (Yanai et al., 2004) and LC-ωPBE (Vydrov and Scuseria, 2006) lack a crystal's screening. Spin–orbit coupling and zero-point motion are left out. Allowing for those, in our tests CAM-B3LYP's gaps were 1 to 3 eV too wide in semiconductors and main-group oxides, and LC-ωPBE's 4 to 5, reaching 5 and 7 with partly filled d shells. CAM-B3LYP was within about 1 eV in alkali halides and alkaline-earth fluorides. The DFT code gives the levels and the moments. Our own scripts find the band edges, taking levels between the k-mesh's points from a like hybrid of shorter range."}, "notes": ["The DFT code calculated the crystal as relaxed in r²SCAN, with no atom moved, in LC-ωPBE, which has no exact exchange at short range and 100% at long range, on PBE."], "structure": {"cell": {"a": 5.164, "b": 8.808, "c": 8.445, "beta": 93.5}, "sites": [["Sr", "2a", 0.199, 0, 0.0303], ["Sr", "2a", 0.2516, 0.9929, 0.4898], ["Al", "2a", 0.2, 0.323, 0.32], ["Al", "2a", 0.2222, 0.3247, 0.7082], ["Al", "2a", 0.2713, 0.6547, 0.2], ["Al", "2a", 0.2883, 0.662, 0.8099], ["O", "2a", 0.0623, 0.1985, 0.8287], ["O", "2a", 0.0979, 0.8276, 0.7941], ["O", "2a", 0.1016, 0.5093, 0.7322], ["O", "2a", 0.1181, 0.275, 0.5131], ["O", "2a", 0.3439, 0.5027, 0.3282], ["O", "2a", 0.3541, 0.6064, 0.0082], ["O", "2a", 0.4083, 0.1769, 0.2687], ["O", "2a", 0.4369, 0.8218, 0.2639]], "relaxed_in": "r²SCAN", "starting_structure": "a measured one from the Crystallography Open Database"}, "values": {"band_gap_by_LC-ωPBE_in_eV": 11.44}, "notes_on_the_results": {"notes": ["Band gap (LC-ωPBE): 11.44 eV, indirect, from the zone-boundary point k = (0.5, 0, 0) to Γ. The least direct gap is 11.54 eV, at Γ. r²SCAN's own gap is 4.92 eV, and its least direct gap is 5.01 eV. Here k is in the reciprocal axes of the conventional cell."]}, "run_times": {"this_calculation": ["LC-ωPBE single point (28 atoms, 16 k-points): 97 s on 16 vCPUs (Intel Xeon).", "The DFT code, double-range-separated hybrid single point with band energies (28 atoms, 16 k-points, bands at 4 k-points): 2.4 min on 16 vCPUs (Intel Xeon).", "Together these used 65 vCPU-minutes."]}}